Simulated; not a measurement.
{"formula": "CrB2", "space_group": "P6/mmm", "property": "the elastic constants, and the bulk, shear and Young's moduli", "method": {"name": "small strains, starting from the crystal as relaxed in optB86b-vdW", "program": "VASP 6.6.1", "run_in": "optB86b-vdW", "as_run": ["VASP strained the relaxed crystal, in optB86b-vdW."], "in_general": "The cell is strained slightly along each independent direction, its atoms are relaxed, and the elastic constants are read from the stresses, in the ground state's own method and magnetic order. The moduli are Hill's means for a dense polycrystal at 0 K. They say how a perfect crystal gives at first, and nothing of when it yields or breaks. Our DFT code, VASP or ABINIT gives the forces and stresses, and our own scripts fit the constants to them. Outside our DFT code they also relax the atoms, and they correct VASP's stress for its cutoff."}, "notes": ["VASP strained the relaxed crystal, in optB86b-vdW."], "structure": {"cell": {"a": 2.95, "c": 3.039}, "sites": [["Cr", "1a", 0, 0, 0], ["B", "2d", "1/3", "2/3", 0.5]], "relaxed_in": "optB86b-vdW", "starting_structure": "a measured one from the Crystallography Open Database"}, "values": {"bulk_modulus_in_GPa": 261, "shear_modulus_in_GPa": 191, "Young's_modulus_in_GPa": 461}, "notes_on_the_results": {"notes": ["Elastic constants in GPa (atoms relaxed under strains of about 2%, x along a and y in the plane of a and b, averaged over magnetic domains): C₁₁ = 612, C₁₂ = 140, C₁₃ = 110, C₃₃ = 442, C₄₄ = 153.", "A polycrystal, by Hill's mean: bulk modulus 261 GPa, shear modulus 191 GPa, Young's modulus 461 GPa, Poisson's ratio 0.21."]}, "run_times": {"this_calculation": ["The learned potential PET-OMat, finite-difference Hessian to precondition DFT's relaxation, 7 runs (12 atoms): 9 to 10 s each on 4 vCPUs (AMD EPYC), summing to 69 s.", "VASP, optB86b-vdW relaxation in a fixed cell for the elastic constants, 7 runs (12 atoms, 2,090 k-points, spin-polarised): from 14 min (2 steps) to 46 min (3 steps) on 16 vCPUs (AMD EPYC), summing to 3.9 h.", "Together these used 63 vCPU-hours."]}}